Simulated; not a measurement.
{"formula": "Cs8I3Br4", "space_group": "C2/m", "property": "refractive index and optical absorption", "method": {"name": "r²SCAN+rVV10 by independent particles, moved to HSE06's gap, without excitons, local fields, phonons or spin–orbit coupling", "program": "dft", "known_error": "We have no test on magnets, and in our tests on 54 other crystals with direct gaps over 1.2 eV, it missed the refractive index measured below the gap by 3% on average."}, "notes": ["In a magnet one shift for all transitions is crude, and those within an ion's own shell, which colour many such crystals, are missing. If p, d or f levels of I form a band edge, spin–orbit coupling mixes them, which can brighten a weak or forbidden transition, though not one that parity forbids, and can shrink the spread between polarisations.", "The onsets share the error of HSE06's gap. We have no test on such magnets, and in our tests on 44 magnetic insulators of 3d metals HSE06 missed the measured gap by 0.7 eV on average.", "The remaining notes are on the crystal's structure and ground state.", "r²SCAN+rVV10 can choose the wrong magnetic order, or give one to a crystal that really has none."], "caution": "Some of these results are doubtful; see the notes after them.", "values": {"refractive_index_at_long_wavelengths": 1.94, "electronic_permittivity": 3.76, "refractive_index_at_589_nm": 1.5, "refractive_index_at_589_nm_by_polarisation": {"along a": 1.47, "along b": 1.49, "perpendicular to the ab plane": 1.54}, "birefringence_at_long_wavelengths": 0.056, "birefringence_at_589_nm": 0.065, "abbe_number": null, "onset_of_direct_absorption_at_1_per_μm_eV": 0.69, "onset_above_band_gap_eV": 0.2, "onset_of_direct_absorption_at_10_per_μm_eV": 0.81, "direct_absorption_at_589_nm_per_μm": 3.5, "efficiency_of_an_ideal_solar_cell_0.5_μm_thick_by_direct_absorption_percent": 9.4}, "structure": {"cell": {"a": 14.897, "b": 14.902, "c": 10.546, "beta": 135}, "sites": [["Cs", "4g", 0, 0.2561, 0], ["Cs", "4h", 0, 0.2534, 0.5], ["Cs", "4i", 0.2586, 0, 0.5115], ["Cs", "4i", 0.2606, 0, 0.0086], ["I", "2a", 0, 0, 0], ["I", "4e", 0.25, 0.25, 0], ["Br", "2b", 0, 0.5, 0], ["Br", "2d", 0, 0.5, 0.5], ["Br", "4f", 0.25, 0.25, 0.5]], "relaxed_in": "r²SCAN+rVV10", "starting_structure": "a calculated one from the Alexandria database"}, "ground_state": {"method": "r²SCAN+rVV10", "program": "dft", "energy_above_hull_meV_per_atom": 63, "magnetic_order": "antiferromagnetic"}, "notes_on_the_results": {"notes": ["Every transition is moved up by 0.01 eV, which makes the least direct gap 0.68 eV, as in HSE06. The band gap in HSE06 is 0.49 eV, and without phonons nothing is absorbed between the two.", "The transition across r²SCAN+rVV10's least direct gap is weak: its Kane energy 2|p|²/m is 0.35 eV, as a mean over polarisations. No transition at that point up to 3.0 eV higher has a mean Kane energy of 1 eV.", "Some polarisation reaches 1 per μm at 0.68 eV, and at 0.76 eV all of them do, a spread of 0.08 eV. The first polarisation lies perpendicular to the ab plane and the last along a, 89° apart.", "Up to 8 eV, the mean ε₂, smoothed by 0.1 eV, has peaks of 2.2 at 0.8 eV, 2.3 at 1.4 eV, 0.18 at 3.7 eV and 2.6 at 6.7 eV.", "Light of 589 nm lies above the direct gap, so the index there is the real part of a complex one, which we haven't tested and which can change fast with the wavelength. The mean index rises by 0.2034 from 656 to 486 nm, for an Abbe number of 2.4, which doesn't count, since the crystal absorbs at or near those wavelengths.", "The mean indices, the absorption, its onsets and the efficiency are from n and k averaged over the three principal polarisations, whose permittivities are the eigenvalues of the complex tensor. The electronic permittivity is the mean of those eigenvalues in the static limit, and so needn't be the mean index squared. At 589 nm the three polarisations have indices of 1.48, 1.49 and 1.53, and coefficients 4πk/λ of 2.6, 3.5 and 4.4 per μm. The onsets that are given for single polarisations are for linear ones, which needn't be these. Where the polarisations differ much, a real film or powder can be far from their mean, depending on its grains' size and orientation.", "Sunlight (AM1.5G) offers 66.8 mA/cm² above the band gap of 0.49 eV, of which a film 500 nm thick on a mirror, with no reflection at its front, absorbs 45.5 by direct transitions. With only the radiative loss of a perfect absorber with that gap, a film's efficiency would be 9.4%.", "Where absorption is strong near so narrow a direct gap, a small error in that gap changes the index greatly, even at long wavelengths. So the index, the permittivity and any birefringence may be far off.", "The remaining notes are on the crystal's structure and ground state.", "Each spin is spread over several atoms or lies between them. The spin density's absolute value adds up to 0.95 μB per formula unit, and the moments within atomic spheres, without their signs, to 0.10. The state that counts as parallel spins has a net moment of 1.00 μB per formula unit."]}, "run_times": {"this_property": ["HSE06 single point with band energies (30 atoms, 4 k-points, bands at 4 k-points, spin-polarised): 5.4 min on 32 vCPUs (Intel Xeon).", "r²SCAN+rVV10 single point with independent-particle optics (30 atoms, 30 k-points, 263 empty bands, k·p interpolation between the k-points, spin-polarised): 76 min on 32 vCPUs (Intel Xeon).", "r²SCAN+rVV10 single point with independent-particle optics (30 atoms, 30 k-points, 1 k-point for the optics, 61 empty bands, spin-polarised): 2.6 min on 16 vCPUs (Intel Xeon).", "Together these used 44 vCPU-hours."]}}